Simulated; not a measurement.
{"formula": "Cs2Ca2NpO6", "space_group": "C2/m", "property": "effective masses", "method": {"name": "r²SCAN without spin–orbit coupling or phonons, as the bare bands' conductivity masses, averaged over each edge's carriers at 300 K", "program": "The DFT code and BoltzTraP2 26.3.1"}, "notes": ["A carrier's mass is the harmonic mean over directions.", "The distance to the next band is the least at one k-point, among the states within 0.1 eV of the edge.", "A density-of-states mass is that of one band with both spins which would hold as many carriers.", "The moments are held in their order, which a real crystal may have lost at 300 K. Another order, even of nearly the same energy, can halve or double a heavy mass.", "Values are capped at 50 mₑ. A heavier mass is only rough, and the interpolation's noise can make it far too light.", "In reality an actinide's 5f bands are much changed by spin–orbit coupling and by correlation, which are left out, so the figures for any edge that is made of them are only a rough guide.", "Coordinates of k are in the reciprocal axes of the conventional cell.", "The remaining notes are on the crystal's structure and ground state.", "A partly filled 5f shell has several states in r²SCAN, and a calculation can end in one that is up to 0.1 eV per atom above the lowest, with another gap and another ranking of the magnetic orders.", "The ground state's moments on neptunium are the spins alone, without the orbital moments that spin–orbit coupling brings. The real moments on neptunium, and their order, may be quite different, or they may vanish.", "r²SCAN puts the filled 5f levels of neptunium too high and the empty ones too low, so the real gap may be much wider than r²SCAN's, as it was by 1.5 to 2 eV in our tests of three dioxides.", "With spin–orbit coupling a gap in r²SCAN is usually too narrow, so it needn't be nearer the real one than the gap without.", "r²SCAN can choose the wrong magnetic order, or give one to a crystal that really has none."], "caution": "Some of these results are doubtful; see the notes after them.", "values": {"electron_mass_mₑ": 16, "electron_masses_by_direction_mₑ": {"at 7° from a": 12, "along b": 15, "at 7° from the normal to the ab plane": 26}, "electron_density_of_states_mass_mₑ": 6.1, "effective_density_of_conduction_states_at_300_K_per_cm3": 3.8e+20, "conduction_bottom_at": "Γ", "distance_to_the_next_conduction_band_of_its_spin_eV": 0.0, "distance_to_the_conduction_bottom_of_the_other_spin_eV": 0.12, "hole_mass_mₑ": "over 50", "hole_masses_by_direction_mₑ": {"along b": "over 50", "at 10° from [10−1]": "over 50", "along [101]": "over 50"}, "hole_density_of_states_mass_mₑ": 28, "effective_density_of_valence_states_at_300_K_per_cm3": 3.7e+21, "valence_top_at": "zone-boundary point k = (0, 1, 0.5)", "distance_to_the_next_valence_band_of_its_spin_eV": 0.93, "distance_to_the_valence_top_of_the_other_spin_eV": 0.8}, "structure": {"cell": {"a": 6.058, "b": 10.318, "c": 7.24, "beta": 107.51}, "sites": [["Cs", "4g", 0, 0.1709, 0], ["Ca", "4h", 0, 0.3353, 0.5], ["Np", "2c", 0, 0, 0.5], ["O", "4i", 0.2352, 0, 0.3413], ["O", "8j", 0.2011, 0.1501, 0.658]], "relaxed_in": "r²SCAN", "starting_structure": "a calculated one from the Alexandria database"}, "ground_state": {"method": "r²SCAN", "program": "dft", "energy_above_hull_meV_per_atom": 50, "magnetic_order": "ferromagnetic", "kind_of_order_is_decided_in_this_method": false}, "notes_on_the_results": {"notes": ["Holes, whose edge lies at the zone-boundary point k = (0, 1, 0.5): 1500 mₑ along b, 1900 at 10° from [10−1] and 4200 along [101], with a harmonic mean of 2100. Their density-of-states mass, that of one band with both spins which would hold as many carriers as all their valleys do, is 28.1 mₑ. At the edge's own wavevector, the next band of its spin lies 1.05 eV lower. Among the states within 0.1 eV of the edge, that vertical distance falls to about 0.93 eV. The other spin's edge lies about 0.80 eV lower.", "HSE06 puts the valence top at Γ, so the holes' masses may differ from these.", "The gap of these bands, 2.21 eV, is well under HSE06's, 4.25, so their edges may be other states than the real ones, or have other shapes.", "The remaining notes are on the crystal's structure and ground state.", "The magnetic order is undecided, since the lowest states are too close to rank with confidence."], "on_the_method": {"known_error": "We have no test on magnets or on bands as narrow as its electrons' and holes', whose masses depend strongly on the functional, and whose real carriers often hop as small polarons."}}, "run_times": {"this_property": ["r²SCAN single point with band energies, 5 runs (11 atoms, 192 k-points, spin-polarised): from 25 s (bands at 1 k-point) to 77 s (bands at 320 k-points) on 16 vCPUs (Intel Xeon), summing to 4.3 min.", "BoltzTraP2, band interpolation and Boltzmann transport (11 atoms, 9 bands, 190 irreducible k-points): 6 s on 4 vCPUs (Intel Xeon).", "Together these used 69 vCPU-minutes."]}}